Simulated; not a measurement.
{"formula": "Mg5Ni3", "space_group": "C2/c", "property": "relaxed structure and formation energy", "method": {"name": "r²SCAN", "program": "dft", "known_error": "On alloys and other crystals with few anions or none in our tests, it missed measured formation enthalpies by 0.05 eV per atom and volumes by 1.5% on average. Its competing phases and elements may have used any of our builds. Put on one zero, their energies agreed within 0.13 meV per atom in nine of ten, but about one magnetic run in fifty ended in another state."}, "notes": ["A learned potential took the relaxation's first steps, and DFT finished it. No distortion of lower symmetry was looked for, except any that an order of spins or orbitals brings, so the crystal may be unstable against one.", "The hull is built from a list of measured and predicted phases of these elements, in the same method. Most of those were relaxed by a learned potential and then loosely by DFT, which in a few left the potential's cell as it was.", "In our tests the cohesive energies of 22 transition metals missed by 0.4 eV per atom on average, and a compound carries its elements' errors in proportion.", "The states at the Fermi level are averaged over about 0.1 eV.", "A label such as Mg1 counts that element's sites, in the structure's order.", "The formation energy is relative to hcp Mg and ferromagnetic fcc Ni.", "Our list of phases has no other structure of this formula, so none was compared."], "values": {"formation_energy_eV_per_atom": -0.034, "energy_above_hull_meV_per_atom": 94, "cohesive_energy_eV_per_atom": 2.85, "band_gap_eV": 0.0, "states_at_fermi_level_per_eV_per_atom": 0.42, "unenhanced_sommerfeld_coefficient_mJ_per_K2_per_mol_of_atoms": 0.98, "density_g_per_cm3": 3.86, "volume_Å3_per_atom": 16.01, "magnetic_order": "none", "dimensions_of_bonding": 3, "is_polar": false, "nearest_neighbours_Å": {"Mg–Ni": 2.54, "Mg–Mg": 2.66}, "neighbours": {"Mg1": "8 Mg (2 at 2.66 and 6 at 3.07 to 3.22 Å) and 4 Ni (2 at 2.70 and 2 at 2.81 Å)", "Mg2": "6 Ni (5 at 2.59 to 2.71 and 1 at 3.24 Å) and 6 Mg at 2.95 to 3.15 Å", "Mg3": "5 Ni at 2.54 to 2.74 Å and 8 Mg at 2.95 to 3.26 Å", "Ni1": "8 Mg at 2.54 to 2.66 Å and 2 Ni at 2.64 Å", "Ni2": "9 Mg (8 at 2.61 to 2.81 and 1 at 3.24 Å) and 1 Ni at 2.71 Å"}, "lowest_mixture_of_other_formulas": [{"formula": "Mg2Ni", "space_group": "P6_222", "share_of_atoms": 0.875, "formation_energy_eV_per_atom": -0.123, "structure_is_from": "the Materials Project"}, {"formula": "MgNi2", "space_group": "P6_3/mmc", "share_of_atoms": 0.125, "formation_energy_eV_per_atom": -0.167, "structure_is_from": "the Materials Project"}], "energy_above_that_mixture_meV_per_atom": 94}, "structure": {"cell": {"a": 10.813, "b": 9.89, "c": 5.277, "beta": 114.79}, "sites": [["Mg", "4e", 0, 0.0165, 0.25], ["Mg", "8f", 0.0809, 0.2868, 0.5623], ["Mg", "8f", 0.2171, 0.4326, 0.2138], ["Ni", "4e", 0, 0.5053, 0.25], ["Ni", "8f", 0.1653, 0.1778, 0.0782]], "relaxed_in": "r²SCAN", "before_relaxation": {"source": "a calculated one from the Alexandria database", "space_group": "C2/c", "cell": {"a": 10.946, "b": 10, "c": 5.287, "beta": 115.05}, "sites": [["Mg", "4e", 0, 0.0184, 0.25], ["Mg", "8f", 0.0809, 0.287, 0.5652], ["Mg", "8f", 0.2171, 0.4306, 0.2132], ["Ni", "4e", 0, 0.5037, 0.25], ["Ni", "8f", 0.1639, 0.1751, 0.0834]]}}, "notes_on_the_results": {"notes": ["No lower state came from starting with parallel spins."]}, "run_times": {"relaxation_and_ground_state": ["The learned potential PET-OMat, first guess at the structure, which DFT may not use (16 atoms): 10 s on 4 vCPUs (AMD EPYC).", "r²SCAN single point, 2 runs (16 atoms): 25 s (120 k-points, light settings) and 34 s (36 k-points, spin-polarised) on 4 vCPUs (Intel Xeon).", "r²SCAN single point, 3 runs (16 atoms): from 5 s (120 k-points, spin-polarised, light settings) to 26 s (360 k-points) on 16 vCPUs, summing to 51 s.", "r²SCAN relaxation, 2 runs (16 atoms): 41 s (168 k-points, 6 steps) and 43 s (360 k-points, 4 steps) on 16 vCPUs (Intel Xeon).", "r²SCAN single point with band energies (16 atoms, 180 k-points, bands at 287 k-points): 14 s on 16 vCPUs (AMD EPYC).", "Together these used 44 vCPU-minutes."]}}